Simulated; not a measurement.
{"formula": "HfTi2C", "space_group": "Cmmm", "property": "optical response and colour of a metal", "method": {"name": "r²SCAN", "program": "dft", "known_error": "In our tests on 21 metals, its reflectance near 633 nm missed the measured one by 4 percentage points in the median, but by 19 to 28 in copper, TiN and AuAl₂, and in an earlier test by 38 in VN."}, "notes": ["The spectrum is that of independent particles, without local fields or spin–orbit coupling. The free electrons' damping isn't calculated, but taken as 0.1 eV. The transitions between bands are smeared by 0.1 eV, and their lifetimes, which would smooth peaks and dips, are left out.", "A reflectance is a flat surface's at normal incidence, and the colour is that of its mirror reflection in daylight. They and ε are means over polarisations. The film is free-standing and has that mean ε, and the sunlight is AM1.5G. The sphere is far smaller than the wavelength, and a value for a range is a mean over photon energy.", "The lowest plasmon is taken as the first energy at which ε₁ rises through zero with an ε₂ under 2, or under 5 if that zero is sharp. The strongest peak of energy loss can lie far higher. Over 8 eV ε₁ often grazes zero, so the plasmon can be many eV wide, and another zero could have counted. Its energy hasn't been tested against measurement."], "structure": {"cell": {"a": 4.618, "b": 8.758, "c": 3.089}, "sites": [["Hf", "2a", 0, 0, 0], ["Ti", "4j", 0, 0.3387, 0.5], ["C", "2b", 0.5, 0, 0]], "relaxed_in": "r²SCAN", "starting_structure": "a calculated one from the Alexandria database"}, "values": {"unscreened_plasma_energy_of_free_electrons_eV": 3.82, "least_unscreened_plasma_energy_over_polarisations_eV": 3.1, "polarisation_of_plasmon_and_onset": "along b", "lowest_plasmon_eV": 17.51, "interband_onset_eV": null, "reflectance_percent": {"450 nm": 44, "550 nm": 49, "633 nm": 55, "650 nm": 55}, "permittivity_at_633_nm": {"ε1": -2.6, "ε2": 19}, "interband_ε2": {"0.5 eV": 20, "0.75 eV": 27, "1 eV": 27, "1.25 eV": 24, "1.5 eV": 24, "2 eV": 18, "3 eV": 9.0, "5 eV": 11}, "plasmonic_quality_−ε1/ε2_at_633_nm": 0.13, "colour_CIELAB": {"L*": 76, "a*": 3, "b*": 6, "C*": 7}, "sunlight_absorbed_by_an_opaque_piece_percent": 47, "daylight_through_a_10_nm_film_percent": 30, "width_of_hyperbolic_range_eV": 0.0, "absorption_of_a_small_sphere_in_water_um2_per_um3": {"400 to 700 nm": 19, "700 to 1350 nm": 5.3}, "mean_interband_ε2_from_800_to_2500_nm": 25}, "ground_state": {"method": "r²SCAN", "program": "dft", "energy_above_hull_meV_per_atom": 77, "magnetic_order": "none"}, "notes_on_the_results": {"notes": ["The free electrons' plasma energy is 3.82 eV (3.1 along a, 4.1 along b and 4.1 along c). The plasmon is given for light polarised along b, where the crystal conducts best. That polarisation's ε₁ first rises through zero at 0.90 eV, but with an ε₂ of 22 that is too damped to count as a plasmon. The lowest zero that is sharp, or has little loss, is the plasmon at 17.51 eV.", "Up to 8 eV, the mean ε₂ of the transitions between bands has local peaks of 28 at 0.9 eV and 11 at 4.8 eV. For light polarised along b, the ε₂ of the transitions between bands is already over 1 at 0.3 eV, the lowest energy that is looked at, so no onset is given. A clear window, in which it stays under 1 just above the plasmon, is looked for only where the plasmon lies under 5 eV.", "At 633 nm, by axis, ε is −2.4 + 19i along a, −1.1 + 14i along b and −4.2 + 25i along c. Depending on the polarisation, it reflects 55% along a, 49% along b and 60% along c, a contrast of 11 points.", "The absorption of a small sphere of it in water has no strong, clear peak between 0.5 and 5 eV, but rises to 44 μm² per μm³ by 5 eV. The sphere's plasmon needs ε₁ near −3.5 and a small ε₂.", "From 2.13 eV to 3.03 eV, ε₁ is negative for one polarisation and positive for another, and that is the widest of several such stretches. But to count as hyperbolic it has to be larger in size than ε₂ in both, and no such range is 0.05 eV wide. Within that stretch it comes nearest at 2.76 eV, where ε is −0.96 + 12i along a, 2.6 + 9.4i along b and −2.5 + 11i along c."]}, "run_times": {"this_property": ["r²SCAN single point with independent-particle optics (4 atoms, 960 k-points, 35 empty bands): 7.5 min on 4 vCPUs (AMD EPYC)."]}}